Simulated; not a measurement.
{"what": "The passage of one Nb atom through monolayer 1H-TaS₂ with no defect.", "series": ["Metals through monolayer 1H-TaS₂ with no defect (the metal changes)", "Nb through openings in monolayer 1H-TaS₂ (the opening changes)", "Nb through sheets with no defect (the sheet changes)"], "method": "Plane-wave PAW DFT in our DFT code, with a smooth cutoff about 330 eV, Gaussian smearing of 0.1 eV, a dipole correction and a search for lower electronic states at each minimum and top. Structures, and every value that names no other method, are from rev-vdW-DF2 on a shifted 2×2 k-mesh, at its own lattice constant. The values of r²SCAN+rVV10, RPBE are single points at those structures, and not their own minima or saddles. RPBE has no dispersion. In our tests r²SCAN+rVV10 made cells of this sheet magnetic with no guest, which is probably false and makes that method's values noisy. Each value under energies includes the change that rev-vdW-DF2 gave on a shifted 4×4 k-mesh. The periodic cell is neutral, with one guest, and the sheet free-standing, with no substrate, metal film or field. Energies are static, with no zero-point or thermal terms, and with collinear spin and no spin–orbit coupling.", "search": "The learned potential PET-MAD-S 1.6 proposed the structures: it dropped the atom on up to ten spots of each face (or of one, where they're alike) and put it at 16 random places in the sheet, all within 2.5 Å of the cell's middle, and relaxed 10 ways through, of which 1 had its minima relaxed in DFT. The minima and tops given here were then relaxed in rev-vdW-DF2, with every atom free and the cell fixed, the tops by a climbing elastic band. The atom was also dropped on any of the usual sites that those lacked in rev-vdW-DF2 itself. The path is the lowest over all those hops, which may be joined through copies by symmetry. Hops that looked far lower than the highest weren't climbed. No path was tried on which the atom stays behind in place of one of the sheet's, so a lower route may exist.", "lab_check": "The barriers are unchecked, as we found no measured one for a metal's passage through a known opening. Against related measurements, mostly on supported sheets or bulk crystals, r²SCAN+rVV10 missed two of our marks. Taking a top under the free atom's energy plus 0.3 eV as passable, it gave 4 of 5 reported outcomes (3 of them inferred with DFT's help), but not the only one that was blocked, Au at bilayer silica. For K on graphene it gave a binding 46% (0.46 eV) stronger, and a height just over 7% lower, than those on graphite, against marks of 25% and 7%. It met our marks on 6 bond lengths in graphene's holes (1.2% off on average; 4 are EXAFS fits of N-doped carbon powders) and on adatoms' sites and magnetism (5 of 6 right, but not Co's site).", "known_errors": "The search can miss a lower path or minimum. A second one, with other random starts and twice the effort, moved 5 of 58 random cases' barriers by over 0.1 eV: one down by 0.4 eV (53%), and four up by 8 to 14%. Another learned potential led DFT to a barrier over 0.1 eV lower in 2 of 27 (by 4 to 5%), and to such a deeper minimum in 1 of 28 (by 7% of its binding). Cells about twice as large moved 10 barriers by 0.05 eV on average (1.5% of their mean, but 45% of the smallest), and their binding energies by up to 7%, though the cases that depend most on the k-mesh weren't among them. In 4 cases VASP, on the same structures, differed by up to 0.02 eV in the barrier (at most 8%) and up to 0.13 eV in the binding energy (29% of that one).", "definitions": "A minimum counts if the guest has pulled none of the sheet's atoms from its place, or else only where no other was found. A landing is the lowest such one that an atom dropped from that side relaxed into, which can lie within the sheet, or at which the proposed paths stopped at over 2.1 Å from the middle on that side, if the way from there has the same top. A barrier is the path's top over that landing, so it leaves out the energy to get away again afterwards. The binding energy is the free atom's and the empty sheet's, less that of the deepest minimum that counts, which needn't lie on the path. A height is over the sheet's middle plane, as that lies about the atom. The solid metal is bcc Nb.", "empty_sheet": {"cell": "Ta16S32", "unstrained_lattice_constant_A": 3.325, "faces_are_alike": true, "widest_straight_channel_radius_to_the_nuclei_A": 1.92, "cell_moment_muB": {"rev-vdW-DF2": 0.0, "r²SCAN+rVV10": 0.02, "RPBE": 0.05}, "work_function_of_the_upper_face_eV": 6.12}, "free_atom_moment_muB": {"rev-vdW-DF2": 5.0, "r²SCAN+rVV10": 5.0, "RPBE": 5.0}, "energies": {"barrier_from_above_eV": {"rev-vdW-DF2": 2.93, "r²SCAN+rVV10": 3.23, "RPBE": 2.99}, "binding_energy_eV": {"rev-vdW-DF2": 6.88, "r²SCAN+rVV10": 5.94, "RPBE": 5.81}, "top_over_the_free_atom_eV": {"rev-vdW-DF2": -3.95, "r²SCAN+rVV10": -2.71, "RPBE": -2.82}, "deepest_minimum_over_the_solid_metal_eV": {"rev-vdW-DF2": 0.47}, "top_over_the_solid_metal_eV": {"rev-vdW-DF2": 3.4}}, "agreement": {"barrier_from_above": "The 3 functionals span 0.30 eV (10% of rev-vdW-DF2's value), and agree on the sign.", "binding_energy": "The 3 functionals span 1.07 eV (16% of rev-vdW-DF2's value), and agree on the sign.", "top_over_the_free_atom": "The 3 functionals span 1.24 eV (31% of rev-vdW-DF2's value), and agree on the sign."}, "rates": {"about": "log₁₀ of the passages a second of an atom at the upper landing, by Arrhenius's law with an assumed, and not calculated, attempt frequency of 10¹³ per second. It leaves out getting away on the far side, and the atom's leaving by easier ways.", "at_100_C": {"rev-vdW-DF2": -26.6, "r²SCAN+rVV10": -30.6, "RPBE": -27.4, "spread_in_decades": 4.1}, "at_400_C": {"rev-vdW-DF2": -8.9, "r²SCAN+rVV10": -11.2, "RPBE": -9.4, "spread_in_decades": 2.2}}, "landing_from_above": {"height_A": 2.24, "nearest_neighbours_A": {"S": [2.28, 2.29, 2.29], "Ta": [2.95, 2.96, 2.97]}, "guest_hirshfeld_moment_muB": 0.0, "guest_bader_charge_e": 1.17, "largest_move_of_a_sheet_atom_A": 0.29, "cell_moment_muB": {"rev-vdW-DF2": 0.0, "r²SCAN+rVV10": 2.38, "RPBE": 1.24}, "work_function_of_the_upper_face_eV": 5.25}, "top_of_the_path": {"height_A": -0.71, "nearest_neighbours_A": {"S": [2.33, 2.39, 2.41, 2.66, 2.71, 2.88], "Ta": [2.68, 2.76, 3.04, 3.15]}, "guest_hirshfeld_moment_muB": 0.0, "guest_bader_charge_e": 1.31, "sheet_bonds_opened": ["S–Ta from 2.48 to 4.76 Å", "S–Ta from 2.48 to 3.69 Å"], "largest_move_of_a_sheet_atom_A": 1.36, "cell_moment_muB": {"rev-vdW-DF2": 0.0, "r²SCAN+rVV10": 0.41, "RPBE": 0.0}, "work_function_of_the_upper_face_eV": 5.75, "energy_of_bending_the_sheet_alone_eV": 5.81}, "path": {"about": "From above to below, in rev-vdW-DF2, without the finer mesh. Energies count from the landing from above, and the images' include the smearing's entropy.", "steps": [{"minimum_eV": 0.0, "height_A": 2.24, "nearest_neighbours_A": {"S": [2.28, 2.29, 2.29], "Ta": [2.95, 2.96, 2.97]}}, {"hop": "not climbed, as it looked far lower than the highest"}, {"minimum_eV": 0.47, "height_A": 2.01, "nearest_neighbours_A": {"S": [2.32, 2.33, 2.33], "Ta": [2.61, 3.48, 3.49, 3.51, 3.54]}}, {"hop": "not climbed, as it looked far lower than the highest"}, {"minimum_eV": 0.89, "height_A": 0.56, "nearest_neighbours_A": {"S": [2.35, 2.39, 2.39, 2.56, 2.56], "Ta": [2.77, 3.04, 3.06, 3.35, 3.5]}}, {"hop": "climbed", "top_eV": 2.95, "images_height_A": [0.56, 0.71, 0.42, -0.03, -0.37, -0.71, -1.23, -1.37, -1.38], "images_eV": [0.89, 1.19, 2.04, 2.38, 2.93, 2.96, 1.71, 0.92, 0.71], "images_cell_moment_muB": [0, 0, 0, 0, 0, 0, 0, 0, 0]}, {"minimum_eV": 0.71, "height_A": -1.38, "nearest_neighbours_A": {"S": [2.28, 2.46, 2.47, 2.56], "Ta": [2.78, 2.79, 3.21, 3.36]}}, {"hop": "not climbed, as it looked far lower than the highest"}, {"minimum_eV": 0.98, "height_A": -1.99, "nearest_neighbours_A": {"S": [2.24, 2.43, 2.43], "Ta": [2.76, 2.77, 3.34, 3.44]}}, {"hop": "not climbed, as it looked far lower than the highest"}, {"minimum_eV": 0.0, "height_A": -2.24, "nearest_neighbours_A": {"S": [2.28, 2.29, 2.29], "Ta": [2.95, 2.96, 2.97]}}]}, "structures": {"about": "Cartesian positions in Å, from rev-vdW-DF2, of the guest and of 24 of the sheet's atoms about its way.", "cell": [[13.302, 0.0, 0.0], [-6.651, 11.52, 0.0], [0.0, 0.0, 17.0]], "empty": ["Ta 0.00 1.92 0.00", "S 1.66 0.96 1.57", "S 1.66 0.96 -1.57", "S 0.00 3.84 1.57", "S 0.00 3.84 -1.57", "Ta 3.34 -3.84 0.00", "Ta 1.66 -0.96 0.00", "S 3.32 -1.92 1.56", "S 3.32 -1.92 -1.56", "Ta 3.31 1.92 0.00", "Ta -3.32 -3.83 0.00", "S -1.67 -4.80 1.57", "S -1.67 -4.80 -1.56", "S -3.33 -1.92 1.57", "S -3.33 -1.92 -1.57", "Ta -3.33 1.92 0.00", "S -1.66 0.96 1.57", "S -1.66 0.96 -1.57", "Ta -0.01 -3.83 0.00", "S 1.66 -4.80 1.55", "S 1.66 -4.80 -1.55", "Ta -1.67 -0.96 0.00", "S 0.00 -1.92 1.57", "S 0.00 -1.92 -1.57"], "landing_from_above": ["Nb 0.00 -0.01 2.32", "Ta 0.00 1.96 0.09", "S 1.89 1.10 1.66", "S 1.63 0.94 -1.48", "S 0.00 3.88 1.62", "S 0.00 3.82 -1.53", "Ta 3.30 -3.82 0.01", "Ta 1.69 -0.97 0.09", "S 3.35 -1.94 1.62", "S 3.30 -1.91 -1.53", "Ta 3.39 1.96 -0.06", "Ta -3.31 -3.82 0.01", "S -1.67 -4.86 1.52", "S -1.69 -4.78 -1.61", "S -3.36 -1.94 1.62", "S -3.30 -1.91 -1.53", "Ta -3.39 1.96 -0.06", "S -1.89 1.10 1.66", "S -1.63 0.94 -1.48", "Ta 0.00 -3.92 -0.06", "S 1.67 -4.86 1.52", "S 1.69 -4.79 -1.61", "Ta -1.69 -0.97 0.09", "S 0.00 -2.19 1.65", "S 0.00 -1.88 -1.48"], "top_of_the_path": ["Nb 0.26 -0.73 -0.73", "Ta 0.00 2.14 0.21", "S 1.73 1.43 2.16", "S 1.80 1.07 -1.02", "S -0.01 4.00 1.70", "S 0.08 3.86 -1.47", "Ta 3.34 -3.87 0.14", "Ta 2.27 -0.59 1.16", "S 3.69 -2.16 2.07", "S 2.93 -1.75 -1.03", "Ta 3.54 2.06 0.36", "Ta -3.41 -3.96 -0.26", "S -1.68 -4.64 1.39", "S -1.74 -4.97 -1.72", "S -3.32 -1.92 1.07", "S -3.95 -2.26 -2.12", "Ta -3.19 1.91 -0.14", "S -1.46 0.39 1.04", "S -1.36 1.07 -1.83", "Ta -0.06 -3.83 -0.27", "S 1.57 -4.80 1.50", "S 1.71 -4.76 -1.61", "Ta -2.40 -1.00 -0.95", "S 0.33 -1.97 1.35", "S -0.59 -2.29 -2.25"]}, "run_times": ["relaxation with rev-vdW-DF2 in our DFT code (3 atoms): 9 s on 8 vCPUs (AMD EPYC).", "starting structures, relaxed by the learned potential PET-MAD-S 1.6 (48 atoms): 29 s on 4 vCPUs (AMD EPYC).", "rev-vdW-DF2 relaxations in our DFT code, with searches for lower electronic states, 11 runs (48 to 49 atoms): 63 to 319 s each on 16 vCPUs (AMD EPYC).", "a search for resting places and paths, by the learned potential PET-MAD-S 1.6 (49 atoms): 944 s on 8 vCPUs (AMD EPYC).", "rev-vdW-DF2 climbing elastic band in our DFT code, with a search for lower electronic states at its top (49 atoms): 399 s on 16 vCPUs (AMD EPYC).", "single points in our DFT code, with searches for lower electronic states, by rev-vdW-DF2, r²SCAN+rVV10, RPBE, 4 runs (1 to 49 atoms): 132 to 1,253 s each on 16 vCPUs (AMD EPYC).", "single points in our DFT code, with searches for lower electronic states, by rev-vdW-DF2 (48 atoms): 73 s on 16 vCPUs (AMD EPYC).", "rev-vdW-DF2 relaxation of the solid metal in our DFT code (1 atoms): 31 s on 8 vCPUs (Intel Xeon)."]}